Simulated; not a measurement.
{"formula": "MgSnN2", "space_group": "I-42d", "property": "point defect", "of": {"defect": "Mg on Sn's site"}, "method": {"name": "r²SCAN supercell at one k-point, searched from several starting structures in PBEsol, corrected for its size, and set against HSE06's band edges", "program": "VASP 6.6.1, with our DFT code for the band edges and the permittivity, and pydefect 0.10.1 for the correction", "known_error": "This sort of defect wasn't checked systematically, but donors' levels deeper than 0.1 eV were 0.4 eV from measured ones on average, and anion vacancies' 0.6 eV, and localised holes were up to 0.8 eV too deep; formation energies were 0.5 eV off for Schottky and Frenkel pairs, nearly all in halides, and a like calculation of neutral oxygen vacancies was 0.8 eV off."}, "notes": ["Charges from 0 to −2 were calculated, in a supercell of 64 atoms whose images lie 9.7 Å apart. There, at one mean-value k-point, away from Γ, VASP relaxed twelve defect structures with PBEsol, and then, with r²SCAN, the best at each charge that the defect held. A relaxation stops, often at its first step in the second functional, once it is predicted to gain under 4 meV more in the first or 8 meV in the second, and that gain is counted. One that runs out of steps may have up to 50 meV left. The size correction (after Kumagai and Oba) uses a static permittivity of 9.3 to 10.2 by axis.", "Only the nearest neighbours are listed, so longer bonds may be left out.", "The remaining notes are on the crystal's structure and ground state.", "The gap in r²SCAN is typically 20 to 30% too narrow, by our tests."], "caution": "Some of these results are doubtful; see the notes after them.", "structure": {"cell": {"a": 4.83, "c": 9.564}, "sites": [["Mg", "4a", 0, 0, 0], ["Sn", "4b", 0, 0, 0.5], ["N", "8d", 0.254, 0.25, 0.125]], "relaxed_in": "r²SCAN", "starting_structure": "a calculated one from the Open Quantum Materials Database"}, "values": {"host_band_gap_eV": 2.18, "stable_charges": [0, -1, -2], "further_charges_may_be_stable": true, "transition_levels": [{"charges": "0/-1", "above_valence_band_eV": null, "below_conduction_band_eV": null}, {"charges": "-1/-2", "above_valence_band_eV": 1.41, "below_conduction_band_eV": 0.77, "kind": "hole localised at the defect"}], "formation_energy_with_fermi_level_at_valence_band_top_eV": {"0": null, "-1": 4.48, "-2": 5.89}, "formation_energy_with_fermi_level_in_mid_gap_eV": 3.39, "growth_for_these_energies": {"chemical_potentials_from_elements_at_0_K_eV": {"Mg": -1.35, "Sn": 0.0}, "in_equilibrium_with": ["elemental Sn", "solid Mg₃N₂ from the Materials Project"]}, "unpaired_electrons": {"-1": 1, "-2": 0}, "capture_of_a_carrier": {"charge_before": -1, "captures": "electron", "zero_phonon_line_eV": 0.77, "relaxation_energy_eV": 0.41, "mean_phonon_energy_meV": 55, "huang_rhys_factor": 7.4, "classical_barrier_to_nonradiative_capture_eV": 0.08, "emission_peak_if_radiative_eV": null, "emission_width_at_300_K_eV": null}}, "ground_state": {"method": "r²SCAN", "program": "our DFT code", "energy_above_hull_meV_per_atom": 21, "magnetic_order": "none"}, "notes_on_the_results": {"notes": ["Aligned by the mean electrostatic potential, HSE06's valence-band top lies 0.54 eV below r²SCAN's, and its conduction-band bottom 0.12 eV above r²SCAN's, whose gap is 1.51 eV with the supercell's settings. These values leave out spin–orbit coupling, which hardly changes the ground state's gap. Unless it is said below, a deep level stays put while those edges move, so its depth changes by that edge's shift.", "The level (0/−1) isn't given: a further hole may well be held like the one before it, but this method can't show how deeply. At the level (−1/−2) the hole is localised on a single N (one with 3 Mg and 1 Sn neighbours). Its energy is taken from the orbital that it empties, in the distorted cell with that orbital filled, since r²SCAN would spread it out, and moves with the valence-band top from r²SCAN to HSE06. It isn't known whether the defect can turn positive.", "At a charge of −2, it has 4 N at 2.08 Å, where Sn had 4 N at 2.07 Å. At a charge of −1 the defect has the localised hole. 51% of its orbital is on one N, with 16% on another N nearby. The first N's bond to Sn, of 2.02 Å, lengthens by 0.04 Å, and its 3 bonds to Mg, of 2.04 to 2.08 Å, lengthen by between 0.02 and 0.16 Å.", "By these energies the crystal can't form from N₂ at 1000 K and 1 bar (−1.03 eV for N), so the growth that needs the least of that gas is taken, whether or not it is the best.", "At a charge of −1 the defect can capture an electron from the conduction-band bottom, which frees 0.77 eV. The atoms then move, by 1.3 amu^½ Å in mass-weighted distance, and give 0.41 eV to phonons, so the emission peaks at 0.36 eV. Of that relaxation, 0.14 eV is the correction for the cell's size, mostly for the ions' polarisation beyond it. The motion and its forces are only those within the cell. By the forces that set off that motion, the phonons' mean energy is 55 meV, and so the Huang–Rhys factor is 7.4. That makes the band 0.36 eV wide at half its height in the cold, and 0.40 eV at 300 K. The two states' parabolas cross 0.08 eV up, which is the classical barrier to capture without light. Any error in HSE06's gap passes into these energies. Stiff modes rule the phonons' mean energy, so the Huang–Rhys factor is a lower bound. By these energies so much of what the capture frees goes to phonons that it would hardly give light, so its peak and width are only for information. In our tests in GaN, this method's emission peaks were 0.15 to 0.9 eV too low.", "These further numbers aren't settled. A state at a charge of 0 isn't counted, since this method can't put a further, loosely held hole on the same footing as the trapped first one. If it is counted, then by r²SCAN's own states, at 0, −1 and −2, without the trapped one, (0/−1) lies 0.40 eV above the valence-band top. A carrier in a wide orbital is counted from its band edge there, and moves with it from r²SCAN to HSE06. The energy of so spread a hole depends on the cell. At its one k-point, the perfect crystal's highest filled level lies 0.08 eV below the valence-band top.", "These numbers aren't settled, and are only for information. With the Fermi level at the valence-band top, the formation energy came out at 4.32 eV or less at a charge of 0. A bound isn't a run's energy, but that of the next charge with a weakly bound carrier added.", "The remaining notes are on the crystal's structure and ground state.", "The crystal lies 21 meV per atom above another structure of this formula, one from the Materials Project in space group Pna2_1."]}, "run_times": {"this_property": ["Our DFT code, HSE06 single point (8 atoms, 147 k-points): 7.6 min on 16 vCPUs (AMD EPYC).", "Our DFT code, r²SCAN single point with band energies (8 atoms, 6×6×6 k-mesh, bands at 4 k-points): 8 s on 4 vCPUs (AMD EPYC).", "Our DFT code, r²SCAN DFPT Γ-point phonons, permittivity and Born charges with their ground state (8 atoms, 200 k-points, further k-points of its own for the field's response): 28 s on 16 vCPUs (AMD EPYC).", "pydefect, finite-size charge corrections, 12 runs: 2 to 4 s each on 4 vCPUs, summing to 29 s.", "Its runs, timed or not, include those on the perfect crystal, and any on an element, but not those behind its hull of competing phases."]}}